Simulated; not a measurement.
{"formula": "Y2SiB3", "space_group": "Fmmm", "property": "Bader charges", "method": {"name": "r²SCAN, with Bader's analysis of the density", "program": "our DFT code", "known_error": "In our tests on over 100 crystals, our DFT code's and VASP's mean charges of an element differed by 0.01 e in the median, and by about 0.3 e at most, in perchlorates, where our DFT code's match a calculation with all the electrons."}, "notes": ["A Bader charge is not an oxidation state: in a salt it's usually smaller, and in an alloy it also counts how the atoms share the space.", "Our own script averages the atoms' charges, and gives any maximum of the density on a bond between two like atoms of a non-metal or metalloid to those atoms.", "Electrons between the atoms, as in an electride, count as an atom's unless the density has a maximum there."], "values": {"mean_charges_e": {"Y": 1.56, "Si": -0.24, "B": -0.96}, "mean_basin_volumes_Å3": {"Y": 14.3, "Si": 15.9, "B": 12.5}}, "structure": {"cell": {"a": 6.838, "b": 8.114, "c": 11.832}, "sites": [["Y", "8f", 0.25, 0.25, 0.25], ["Y", "8h", 0, 0.2449, 0], ["Si", "8i", 0, 0, 0.3341], ["B", "8i", 0, 0, 0.1546], ["B", "16n", 0.2315, 0, 0.0771]], "relaxed_in": "r²SCAN", "starting_structure": "a calculated one from the Alexandria database"}, "ground_state": {"method": "r²SCAN", "program": "our DFT code", "energy_above_hull_meV_per_atom": 62, "magnetic_order": "none"}, "run_times": {"this_property": ["Our DFT code, r²SCAN single point with Bader charges (12 atoms, 600 k-points): 8 s on 16 vCPUs (AMD EPYC)."]}}